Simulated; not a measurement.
{"formula": "CeCoO3", "space_group": "Cmcm", "property": "altermagnetism and spin splitting", "method": {"name": "r²SCAN+U (U = 1 eV on Ce and 2.3 eV on Co)", "program": "dft", "known_error": "Its classing of a given order agreed with a second analysis for all 137 antiferromagnets in our tests, so it is as sure as the calculated order and structure."}, "notes": ["The remaining notes are on the crystal's structure and ground state.", "In our tests on oxides, the gap in r²SCAN with a U missed measured ones by 0.5 eV on average, and was about as often too wide as too narrow.", "r²SCAN+U can choose the wrong magnetic order, or give one to a crystal that really has none."], "caution": "The crystal's structure or ground state is in some doubt; see the notes after the results.", "values": {"is_altermagnet": false, "largest_spin_moment_within_a_sphere_μB": 2.55, "best_other_order_less_best_altermagnet_meV_per_magnetic_atom": -1.1}, "structure": {"cell": {"a": 3.265, "b": 9.826, "c": 7.246}, "sites": [["Ce", "4c", 0, 0.2516, 0.25], ["Co", "4a", 0, 0, 0], ["O", "4c", 0, 0.9137, 0.25], ["O", "8f", 0, 0.3576, 0.5617]], "relaxed_in": "r²SCAN+U (U = 1 eV on Ce and 2.3 eV on Co)", "starting_structure": "a calculated one from the Alexandria database"}, "ground_state": {"method": "r²SCAN+U", "program": "dft", "energy_above_hull_meV_per_atom": 145, "magnetic_order": "antiferromagnetic"}, "notes_on_the_results": {"notes": ["In the calculated order, spins are parallel out to 3.27 Å, and opposed in all of the Co–Co pairs at 3.62 Å and in all at 4.88 Å. The real crystal's pattern can be another.", "It isn't an altermagnet, since a translation takes one spin's atoms to the other's, which makes the two spins' bands the same at every k-point. Of the orders that were searched, the best altermagnet lies 1.1 meV per Co higher. That compares the best order of each sort on the structure and k-points of the search's rougher runs, and so leaves out what each gains by relaxing.", "The remaining notes are on the crystal's structure and ground state.", "Another structure of this formula, one built by analogy with a form of NdCoO₃, in space group Pnma, lies 75 meV per atom below the crystal."]}}